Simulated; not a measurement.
{"formula": "Na2MoO4", "space_group": "Fd-3m", "property": "relaxed structure and ground state", "method": {"name": "r²SCAN+rVV10", "program": "dft", "in_general": "The crystal is relaxed with density functional theory in a plane-wave PAW code, using r²SCAN+rVV10, with spin. That is r²SCAN, a meta-GGA functional, with the nonlocal rVV10 term for dispersion forces. DFT starts from a learned potential's guess (PET-MAD or PET-OMat) where that lies near the starting structure, and from the starting structure too where the guess goes far. A few collinear magnetic orders are tried wherever a moment survives, and the relaxation keeps the starting symmetry unless such an order lowers it. All this is at 0 K, for perfectly ordered crystals, without zero-point energy, spin–orbit coupling or a Hubbard U."}, "structure": {"origin_choice": 2, "cell": {"a": 9.016}, "sites": [["Na", "16c", 0, 0, 0], ["Mo", "8b", 0.375, 0.375, 0.375], ["O", "32e", 0.2615, 0.2615, 0.2615]], "relaxed_in": "r²SCAN+rVV10", "starting_structure": "a measured one from the Crystallography Open Database", "before_relaxation": {"space_group": "Fd-3m", "origin_choice": 2, "cell": {"a": 9.109}, "sites": [["Na", "16c", 0, 0, 0], ["Mo", "8b", 0.375, 0.375, 0.375], ["O", "32e", 0.2627, 0.2627, 0.2627]]}}, "values": {"volume_Å3_per_atom": 13.09, "density_g_per_cm3": 3.73, "formation_energy_eV_per_atom": -2.26, "cohesive_energy_eV_per_atom": 5.07, "band_gap_eV": 4.87, "least_direct_gap_eV": 4.88, "magnetic_order": "none"}, "measured": ["Measured at 298 K: a = 9.109 Å (Fortes, Acta Crystallographica E, 2015; COD 2240655). The relaxed volume is 3.0% smaller. In the measured cell, the relaxed fractional coordinates put every atom within 0.02 Å of its measured place."], "notes_on_the_results": {"notes": ["Relaxed Na₂MoO₄: space group Fd-3m, 14 atoms in the primitive cell, 13.09 Å³ per atom, 3.73 g/cm³", "Neighbours: Na has 6 O at 2.36 Å [NaO₆ octahedron, angles 85 to 95°]. Mo has 4 O at 1.77 Å [MoO₄ tetrahedron]. O has 1 Mo at 1.77 Å and 3 Na at 2.36 Å. The shortest Na–Na distance is 3.19 Å, Na–Mo 3.74 Å and Mo–Mo 3.90 Å.", "Formation energy: −2.260 eV per atom, from bcc Na (space group Im-3m), bcc Mo (space group Im-3m) and O₂ molecules.", "Magnetism: no moments survive from a start with parallel spins.", "Band gap (r²SCAN+rVV10): 4.87 eV, indirect, from Γ to a point near k = (0.48, 0, 0). The least direct gap is 4.88 eV, at a point near k = (0.19, 0, 0). Here k is in the reciprocal axes of the conventional cell."]}, "run_times": {"this_calculation": ["r²SCAN+rVV10 single point, 2 runs (14 atoms): 4 s (6×6×6 k-mesh) and 5 s (4×4×4 k-mesh, spin-polarised) on 4 vCPUs (AMD EPYC).", "r²SCAN+rVV10 relaxation (14 atoms, 4×4×4 k-mesh, 6 steps): 6 s on 4 vCPUs (AMD EPYC).", "r²SCAN+rVV10 single point with band energies, 2 runs (14 atoms, 4×4×4 k-mesh): 4 s (bands at 18 k-points) and 5 s (bands at 33 k-points) on 4 vCPUs (AMD EPYC).", "Together these used 96 vCPU-seconds."]}}